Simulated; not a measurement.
{"formula": "ZrFeCoP2", "space_group": "I-4m2", "property": "magnetic ordering temperature, exchange couplings and magnons", "method": {"name": "r²SCAN linear response, with a classical Monte Carlo", "program": "The DFT code and UppASD 6.0.2"}, "notes": ["The spins are turned slightly, with all the electrons free to relax, and the energy is mapped on E = −Σ J e·e over pairs of unit vectors, so a positive J favours parallel spins.", "The Curie–Weiss temperature is much rougher than an ordering temperature, and can have the wrong sign where couplings compete.", "A coupling's neighbours are the number of such pairs that an atom of its first site has, on average.", "The remaining notes are on the crystal's structure and ground state.", "r²SCAN puts the magnetic metals Cr, Fe and Co too low in energy beside many of their compounds, so one that has been made can seem unstable, most of all where that element is among its competing phases.", "r²SCAN can give a metal moments that are too large, or that the real one lacks, and can choose the wrong order."], "caution": "Some of these results are doubtful; see the notes after them.", "values": {"neel_temperature_K": 259, "mean_field_temperature_K": 352, "curie_weiss_temperature_K": 73, "model_keeps_the_order": true, "magnon_bandwidth_meV": 388, "fastest_magnon_speed_km_per_s": 26, "mean_spins_with_what_they_induce_μB": {"Fe": 1.24, "Co": 0.45}, "chief_couplings": [{"pair": "Fe–Co", "distance_Å": 2.65, "neighbours": 4, "spins": "parallel", "J_meV": 14.4}, {"pair": "Fe–Co", "distance_Å": 4.55, "neighbours": 2, "spins": "opposed", "J_meV": 2.1}, {"pair": "Fe–Co", "distance_Å": 5.9, "neighbours": 4, "spins": "opposed", "J_meV": 1.3}, {"pair": "Fe–Co", "distance_Å": 5.9, "neighbours": 4, "spins": "opposed", "J_meV": -0.8}, {"pair": "Fe–Fe", "distance_Å": 3.75, "neighbours": 4, "spins": "parallel", "J_meV": -3.1}, {"pair": "Fe–Fe", "distance_Å": 5.27, "neighbours": 8, "spins": "opposed", "J_meV": -5.7}, {"pair": "Fe–Fe", "distance_Å": 5.3, "neighbours": 4, "spins": "parallel", "J_meV": 8.7}, {"pair": "Co–Co", "distance_Å": 3.75, "neighbours": 4, "spins": "parallel", "J_meV": -0.6}, {"pair": "Co–Co", "distance_Å": 5.3, "neighbours": 4, "spins": "parallel", "J_meV": 1.7}]}, "structure": {"cell": {"a": 3.751, "c": 9.097}, "sites": [["Zr", "2a", 0, 0, 0], ["Fe", "2c", 0, 0.5, 0.25], ["Co", "2d", 0, 0.5, 0.75], ["P", "4e", 0, 0, 0.374]], "relaxed_in": "r²SCAN", "starting_structure": "a calculated one from the Alexandria database"}, "ground_state": {"method": "r²SCAN", "program": "dft", "energy_above_hull_meV_per_atom": 63, "magnetic_order": "antiferromagnetic"}, "notes_on_the_results": {"notes": ["In this calculation it is a metal.", "All of one atom's couplings add up to: Fe +107, Co +66.3 meV. In such a sum each counts as positive where it favours this order. The model fades them out between 12 and 24 Å, and each sum is of the faded ones, though the chief couplings are given whole. In the model, parallel spins lie 16 meV per spin above this order, with the structure held.", "In the model this order is stable against every small turn, so no spiral, canting or other order lies lower.", "Pairs with the small moments of Co carry 61% of the couplings. Such moments change their size as they turn, which the model leaves out, so the temperatures are rough. Couplings that oppose this order cancel 34% of those that favour it. The Monte Carlo's figure is sensitive to errors in that share.", "The magnons are from linear spin-wave theory without anisotropy. The higher magnons would be broadened by the electrons' spin flips.", "The response is on a k-mesh of 1,014 points, with a smearing of 0.1 eV.", "A metal's distant couplings converge slowly. In our test on 142 metals of up to 16 atoms, by the force theorem, a k-mesh 1.5 times as fine, with the couplings faded out by 36 Å, changed the mean-field temperature by a median 1%. It changed those stiffnesses and magnon speeds that we would give as values by a median 3%, and one in ten by over 14%, and it reversed the order's stability against small turns in 9 of the metals."]}, "run_times": {"this_property": ["r²SCAN single point (10 atoms, 100 k-points, spin-polarised, light settings): 11 s on 4 vCPUs (AMD EPYC).", "r²SCAN single point with exchange couplings (10 atoms, 1,014 k-points, spin-polarised): 19 min on 8 vCPUs (Intel Xeon).", "UppASD, classical Heisenberg Monte Carlo temperature scan with the model's ground state and spin waves (4 spins and 3,596 couplings per cell, supercells of some thousands of spins): 5.9 min on 4 vCPUs (AMD EPYC).", "Together these used 2.9 vCPU-hours."]}}